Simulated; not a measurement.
{"formula": "PtHg", "space_group": "P4/mmm", "property": "sound speeds, the Debye temperature, and rough estimates of the thermal conductivity", "method": {"name": "Christoffel's equation for sound, starting from the crystal as relaxed in revTPSS", "program": "VASP 6.6.1", "run_in": "revTPSS", "by_quantity": ["Debye temperature, longitudinal speed of sound, transverse speed of sound: revTPSS, from the elastic constants"], "in_general": "The elastic constants, from strained cells in the ground state's own method, give the speeds and the Debye temperature. Cahill's model gives the conductivity of a glass, and Slack's formula a rough one for the crystal, with no scattering calculated and the anharmonicity guessed from Poisson's ratio. In our test on 51 measured crystals, with r²SCAN's elastic constants, Slack's was typically off by a factor of 2.6, either way. The ground state's own program gives the stresses. Our own scripts fit the elastic constants to them, and apply the published formulas."}, "structure": {"cell": {"a": 2.977, "c": 3.862}, "sites": [["Pt", "1a", 0, 0, 0], ["Hg", "1d", 0.5, 0.5, 0.5]], "relaxed_in": "revTPSS", "starting_structure": "a measured one from the Crystallography Open Database"}, "values": {"longitudinal_sound_speed_of_a_polycrystal_in_km/s": 3.59, "shear_sound_speed_of_a_polycrystal_in_km/s": 1.58, "Debye_mean_of_the_sound_speeds_in_km/s": 1.78, "highest_sound_speed_in_any_direction_in_km/s": 3.72, "lowest_sound_speed_in_any_direction_in_km/s": 1.3, "acoustic_impedance_of_a_polycrystal_in_MRayl": 68.9, "Debye_temperature_from_the_elastic_constants_in_K": 205, "least_lattice_thermal_conductivity_at_300_K_by_Cahill's_model_in_W/(m_K)": 0.54, "lattice_thermal_conductivity_at_300_K_by_Slack's_formula_in_W/(m_K)": null}, "notes_on_the_results": {"notes": ["Sound, from the elastic constants by VASP's revTPSS: in a polycrystal 3.59 km/s lengthwise and 1.58 in shear, from a bulk modulus of 183 GPa, a shear modulus of 48.0 GPa and a density of 19.19 g/cm³. Its acoustic impedance is 68.9 MRayl.", "The three waves' speeds in km/s are 3.68, 1.76 and 1.34 along a; 3.44, 1.76 and 1.76 along c. Over all directions they range from 1.30 to 3.72.", "Debye temperature: 205 K, from a mean speed of 1.78 km/s, which is over the single crystal's directions and weights the slowest waves most.", "Cahill's model gives 0.54 W/(m K) at 300 K for the conductivity that its lattice would have as a glass, which is roughly the least that it could have.", "In revTPSS it is a metal, whose electrons carry and scatter heat, so Slack's estimate is left out."]}, "run_times": {"this_calculation": ["The learned potential PET-OMat, finite-difference Hessian to precondition DFT's relaxation, 4 runs (2 atoms): 1 s each on 4 vCPUs (Intel Xeon), summing to 4 s.", "VASP, revTPSS relaxation in a fixed cell for the elastic constants, 4 runs (2 atoms, 15,309 k-points, 1 step): 2.8 to 9.7 min each on 32 vCPUs, summing to 24 min.", "Together these used 13 vCPU-hours."]}}